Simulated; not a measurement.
{"formula": "CoMnCr2Se6", "space_group": "R3", "property": "magnetic moments under pressure", "method": {"name": "r²SCAN, from cells of slightly less and more volume with the shape and atoms relaxed, at 0 K", "program": "dft", "known_error": "In our tests of r²SCAN on three strongly magnetic metals, the net moment's fall with pressure was within 12% of the measured one in two of them, but three times too small in YFe₂, and in 29 crystals whose d ln m/d ln V was 1 or more, another meta-GGA found no magnetic order in half, and typically differed by a factor of two in the rest."}, "notes": ["The remaining notes are on the crystal's structure and ground state.", "Without a U, r²SCAN can turn an insulating sulfide or selenide with moments into a metal, as r²SCAN did GaV₄S₈ in our tests, though most such metals had no gap in HSE06 either.", "r²SCAN can give a metal moments that are too large, or that the real one lacks, and can choose the wrong order."], "caution": "The crystal's structure or ground state is in some doubt; see the notes after the results.", "values": {"log_moment_slope_with_log_volume": 0.73, "hydrostatic_bulk_modulus_GPa": 82.1}, "structure": {"cell": {"a": 6.323, "c": 16.8}, "sites": [["Co", "3a", 0, 0, 0], ["Mn", "3a", 0, 0, 0.4981], ["Cr", "3a", 0, 0, 0.1892], ["Cr", "3a", 0, 0, 0.6872], ["Se", "9b", 0.003, 0.697, 0.0904], ["Se", "9b", 0.0098, 0.3556, 0.2614]], "relaxed_in": "r²SCAN", "starting_structure": "a calculated one from the Alexandria database"}, "ground_state": {"method": "r²SCAN", "program": "dft", "energy_above_hull_meV_per_atom": 93, "magnetic_order": "ferromagnetic"}, "notes_on_the_results": {"notes": ["With 2% less and more volume (steps of 0.02 in ln V), and the shape and atoms relaxed, in the same magnetic order, the pressure changes by +1.72 and −1.57 GPa, which is a bulk modulus of 82.1 GPa. Each 1% of volume changes a by 0.31% and c by 0.38%.", "The integral of the spin density's size, which is 1.27 μB per atom, changes by −1.43% when squeezed and by +1.47% when stretched, so d ln m/d ln V is 0.73. The net moment doesn't change.", "The remaining notes are on the crystal's structure and ground state.", "The Co and Mn ions lie on a symmetry axis and, by a rough count from the net moment, may have their d level partly filled, and no run started from a Jahn–Teller distortion that alternates from ion to ion. So r²SCAN could have missed a gap that needs such a distortion, or an order of the orbitals or charges."]}, "run_times": {"this_property": ["r²SCAN relaxation in a fixed cell, 5 runs (10 atoms, 448 k-points, spin-polarised): from 24 s (2 steps) to 97 s (3 steps) on 16 vCPUs, summing to 5.3 min."]}}